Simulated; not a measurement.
{"formula": "Sc3RuGa3", "space_group": "C2/m", "property": "orbital make-up of the electronic states", "method": {"name": "r²SCAN, with Löwdin's projections of the states", "program": "our DFT code", "known_error": "In our tests on 61 crystals, our DFT code and VASP agreed within 0.05 eV on a centre and 1 point on a share nine times in ten, but another choice of orbitals often changes a share by 10 to 60% of itself, and typically moves a centre by 0.1 eV, or by 0.3 for an early metal's d and 0.7 for a metal's p."}, "notes": ["Our DFT code projects the states on free atoms' orbitals, made orthogonal by Löwdin's method, and our own script averages over energy, so counts and shares are approximate.", "A shell's centre is the mean energy of the middle 80% of its filled states, over all its element's atoms, and its marks are the means around their 10% and 90% points. Its count includes its share of the bonds, so a formally empty shell has one too.", "Energies are from the Fermi level, and states are counted down to −12 eV, or −17 for Sc 3d, Ga 4s and Ga 4p. A shell may have gaps between its marks, so its centre is a mean and needn't be a level. Weight in a distant band can pull a mark far out, and the centre too.", "Densities of states are of both spins, and are converged to about 5%, except beside narrow peaks and in dips. Those at the Fermi level are averaged over about 0.1 eV, so beside a steep edge they take in its tail.", "The rest of the states lies in shells that aren't named, such as most elements' outer s, or in no orbital, as between the atoms. Most metals' empty p shells aren't projected on, so their neighbours' counts and shares take in part of that weight.", "The d shell of Sc is wide enough to take in part of the neighbours' states, so its weight in the filled states and at the Fermi level can be too high."], "caution": "The crystal's structure or ground state is in some doubt; see the notes after the results.", "structure": {"cell": {"a": 10.466, "b": 3.667, "c": 14.262, "beta": 107.05}, "sites": [["Sc", "4i", 0.0258, 0, 0.3793], ["Sc", "4i", 0.117, 0, 0.9235], ["Sc", "4i", 0.2377, 0, 0.2393], ["Ru", "4i", 0.2747, 0, 0.6228], ["Ga", "4i", 0.3644, 0, 0.4666], ["Ga", "4i", 0.3925, 0, 0.9258], ["Ga", "4i", 0.4838, 0, 0.7758]], "relaxed_in": "r²SCAN", "starting_structure": "a calculated one from the Alexandria database"}, "values": {"filled_shells": {"Sc 3d": {"electrons_per_atom": 1.7, "centre_eV": -1.68, "lower_mark_eV": -5.1, "upper_mark_eV": -0.2}, "Ru 4d": {"electrons_per_atom": 7.5, "centre_eV": -2.16, "lower_mark_eV": -3.8, "upper_mark_eV": -0.8}, "Ga 4s": {"electrons_per_atom": 1.2, "centre_eV": -6.6, "lower_mark_eV": -8.6, "upper_mark_eV": -2.9}, "Ga 4p": {"electrons_per_atom": 2.4, "centre_eV": -2.48, "lower_mark_eV": -6.0, "upper_mark_eV": -0.6}}, "states_at_the_fermi_level_per_eV_per_atom": 0.59, "mean_states_per_eV_per_atom_in_ranges_from_the_fermi_level": {"−1.5 to 0 eV": 0.71, "−0.3 to 0 eV": 0.62, "0 to 0.3 eV": 0.63, "0 to 1.5 eV": 0.65}, "shares_at_the_fermi_level_percent": {"Sc 3d": 57, "Ga 4p": 23, "Ru 4d": 13, "Ga 4s": 2, "the rest": 6}, "states_at_the_fermi_level_per_eV_per_atom_of_its_element": {"Sc 3d": 0.78, "Ru 4d": 0.54, "Ga 4s": 0.022, "Ga 4p": 0.31}}, "ground_state": {"method": "r²SCAN", "program": "our DFT code", "energy_above_hull_meV_per_atom": 69, "magnetic_order": "none"}, "notes_on_the_results": {"notes": ["Within 1.5 eV of the Fermi level the density of states, per eV and atom and averaged over about 0.1 eV, is highest (0.90) at the lower end of that range. Within 1.5 eV of the Fermi level it is lowest (0.59) at the Fermi level.", "The remaining notes are on the crystal's structure and ground state.", "Started from a learned potential's guess instead, DFT relaxes the crystal into another form, with space group C2/m and 18.82 Å³ per atom, which is 3 meV per atom lower."]}, "run_times": {"this_property": ["Our DFT code, r²SCAN single point with density of states (14 atoms, 10×10×10 k-mesh, 19×19×19 k-mesh for the density of states): 2.9 min on 16 vCPUs (AMD EPYC)."]}}